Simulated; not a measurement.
{"property": "migration barrier of a dopant or an impurity", "host": "Cu", "host_structure": "fcc", "guest": "Au", "defect": "Au on a site of Cu, paired with a vacancy of Cu", "definition": "The highest point of the lowest path that was found on which the guest can travel without end in at least one direction, counted from the defect's lowest form (a form is a relaxed local minimum). As for diffusion in equilibrium, the path needn't pass through that form, though a guest that starts there has to get out of it first. Only paths on which the vacancy stays within 3.6 Å of the guest's site count, so the path has any way that the vacancy needs round the guest as well as their exchange. It leaves out the energy to form the vacancy.", "method": "Plane-wave PAW DFT in our DFT code, on the host's r²SCAN lattice, with the supercell fixed and all atoms free. Forms were relaxed from many starts and joined by climbing-image elastic bands, in r²SCAN at 420 eV, in 108 sites with 2×2×2 k-points. In all it took 7 relaxations and 9 bands in r²SCAN. r²SCAN's barrier is from single points on the deciding structures, at 520 eV with 4×4×4 k-points. It has no spin polarisation. There is no zero-point, thermal, spin–orbit or added dispersion term.", "known_errors": "r²SCAN missed 10 measured activation energies of solutes in Cu and Al by 0.23 eV on average (at worst 0.56 too low). No other host was checked. The search can miss a lower form or path. A second one, with other random starts and twice the effort, moved 3 of 97 barriers by over 0.1 eV. VASP, on the same structures, came within 0.02 eV of 18 r²SCAN barriers of closed-shell defects in hosts with a gap, on average, and 0.11 at worst.", "migration_barrier_eV": {"r2SCAN": 0.8}, "r2SCAN_barrier_is_for_travel": "in all three dimensions", "highest_hop_in_which_the_guest_moves": {"top_over_the_lowest_form_eV": {"r2SCAN": 0.8}, "top_over_its_own_lower_end_in_r2SCAN_as_relaxed_eV": 0.82}, "diffusion_by_thermal_vacancies": {"about": "The activation energy is the formation energy, less the binding (positive if they attract), plus the migration barrier, all in r²SCAN.", "r2SCAN_vacancy_formation_eV": 1.18, "r2SCAN_binding_of_the_lowest_pair_eV": 0.18, "r2SCAN_activation_energy_eV": 1.8}, "directions": {"about": "These are r²SCAN's as relaxed, and those by extent count from form A. Directions and planes are in the conventional cell, and stand for their equivalents, which together may span more dimensions than one path does. All but the lowest had a lighter search, and so are upper bounds.", "r2SCAN_barriers_by_extent_of_travel_eV": {"in all three dimensions": 0.83}}, "path": {"about": "Structures and energies here are r²SCAN's as relaxed, before the final single points, and energies count from form A. A letter stands for all of a form's copies by symmetry, and a hop may be taken either way. Up to five of the lowest forms are listed, with those on the path. Other atoms than those named may lie well off their sites.", "forms": {"A": {"r2SCAN_energy_eV": 0.0, "is": "Au on a site of Cu, with a site of Cu empty 2.5 Å from its own. Nearest to the guest are 11 Cu at 2.56 to 2.67 Å."}, "B": {"r2SCAN_energy_eV": 0.16, "is": "Au on a site of Cu, with a site of Cu empty 3.6 Å from its own. Nearest to the guest are 12 Cu at 2.59 to 2.60 Å."}}, "hops": [{"hop": 1, "between": ["A", "B"], "largest_moves": "Cu by 2.5 Å", "r2SCAN_energies_along_it_eV": [0.0, 0.18, 0.63, 0.83, 0.69, 0.34, 0.16]}, {"hop": 2, "between": ["A", "A"], "largest_moves": "Au by 2.3 Å", "r2SCAN_energies_along_it_eV": [0.0, 0.14, 0.58, 0.82, 0.55, 0.15, 0.0], "is_the_highest": true}], "a_sequence_of_hops_that_repeats": [1, 1, 2], "at_the_highest_saddle": "Nearest to the guest are 4 Cu at 2.45 Å and 4 Cu at 2.76 to 2.77 Å."}, "r2SCAN_as_relaxed_by_sites_in_the_supercell_eV": {"108": 0.83}, "structures": {"about": "The cells are the host's r²SCAN ones. The atoms are those within 4.5 Å of the guest, in Å from it, as r²SCAN relaxed them. The saddle needn't lie beside the lowest form.", "space_group": "Fm-3m (225)", "conventional_cell_ang": [[3.577, 0.0, 0.0], [0.0, 3.577, 0.0], [0.0, 0.0, 3.577]], "supercell_ang": [[0.0, 0.0, 10.73], [10.73, 0.0, 0.0], [0.0, 10.73, 0.0]], "lowest_form": ["Au 0.00 0.00 0.00", "Cu 1.76 -0.07 1.85", "Cu -0.08 1.76 1.85", "Cu 1.76 -0.07 -1.85", "Cu -0.08 1.76 -1.85", "Cu 1.76 -1.90 0.00", "Cu -1.90 1.76 0.00", "Cu -0.07 -1.90 1.82", "Cu -1.90 -0.07 1.82", "Cu -0.07 -1.89 -1.82", "Cu -1.90 -0.07 -1.82", "Cu -1.89 -1.89 0.00", "Cu 3.48 -0.06 0.00", "Cu -0.06 3.48 0.00", "Cu -0.08 -0.08 3.59", "Cu -0.08 -0.08 -3.59", "Cu -0.08 -3.66 0.00", "Cu -3.66 -0.07 0.00", "Cu 3.49 1.72 -1.78", "Cu 3.49 1.72 1.78", "Cu 1.71 3.49 1.78", "Cu 1.71 3.49 -1.78", "Cu 1.72 1.72 3.59", "Cu 1.72 1.72 -3.59", "Cu 3.51 -1.87 1.79", "Cu 3.51 -1.87 -1.80", "Cu -1.87 3.51 1.79", "Cu -1.87 3.51 -1.80", "Cu 1.72 -1.88 3.59", "Cu -1.88 1.72 3.59", "Cu 1.72 -1.88 -3.60", "Cu -1.88 1.72 -3.60", "Cu 1.72 -3.67 1.79", "Cu 1.72 -3.67 -1.79", "Cu -3.67 1.72 1.79", "Cu -3.67 1.72 -1.79", "Cu -1.87 -1.87 3.58", "Cu -1.87 -1.87 -3.58", "Cu -1.87 -3.66 1.79", "Cu -3.66 -1.87 1.79", "Cu -1.87 -3.66 -1.79", "Cu -3.66 -1.87 -1.79"], "highest_saddle": ["Au 0.00 0.00 0.00", "Cu -0.97 0.97 -2.02", "Cu -0.97 0.97 2.02", "Cu 0.97 -0.97 2.02", "Cu 0.97 -0.97 -2.02", "Cu -2.62 0.87 0.00", "Cu -0.87 2.62 0.00", "Cu 0.87 -2.62 0.00", "Cu 2.62 -0.88 0.00", "Cu -2.65 -0.88 1.79", "Cu -2.65 -0.88 -1.79", "Cu 0.88 2.65 -1.79", "Cu 0.88 2.65 1.79", "Cu 2.65 0.88 1.79", "Cu 2.65 0.88 -1.79", "Cu -0.88 -2.65 -1.79", "Cu -0.88 -2.65 1.79", "Cu -2.64 -2.65 0.00", "Cu 2.65 2.64 0.00", "Cu -0.91 -0.91 -3.64", "Cu -0.91 -0.91 3.64", "Cu 0.91 0.91 3.64", "Cu 0.91 0.91 -3.64", "Cu -2.70 2.70 -1.80", "Cu -2.70 2.70 1.80", "Cu 2.70 -2.70 -1.80", "Cu 2.70 -2.70 1.80"]}, "warnings_in_any_run_including_those_set_aside": {"cutoff_below_recommended": "The cutoff of 420 eV is below the recommended 500 eV."}, "run_times": ["a stretch of the search, which is many r²SCAN relaxations and elastic bands, in our DFT code (107 atoms): 6,381 s on 16 vCPUs (AMD EPYC).", "r²SCAN single point, at the higher cutoff and on the finer mesh, in our DFT code, 5 runs (107 atoms): 329 to 769 s each on 16 vCPUs (AMD EPYC).", "r²SCAN relaxation and single point of a cell without the pair, in our DFT code, 3 runs (107 to 108 atoms): 389 to 727 s each on 16 vCPUs (AMD EPYC)."]}